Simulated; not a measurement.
{"formula": "C9H7NS", "space_group": "P2_12_12_1", "property": "effective masses", "method": {"name": "r²SCAN+rVV10 without spin–orbit coupling or phonons, as the bare bands' conductivity masses, averaged over each edge's carriers at 300 K", "program": "The DFT code and BoltzTraP2 26.3.1"}, "notes": ["A carrier's mass is the harmonic mean over directions.", "The distance to the next band is the least at one k-point, among the states within 0.1 eV of the edge.", "A density-of-states mass gives the effective density of states at 300 K, and can lie under the conductivity mass where a band isn't parabolic.", "Values are capped at 50 mₑ. A heavier mass is only rough, and the interpolation's noise can make it far too light.", "Coordinates of k are in the reciprocal axes of the conventional cell.", "The remaining notes are on the crystal's structure and ground state.", "In a crystal of molecules, the gap in r²SCAN+rVV10 was typically 35 to 45% narrower than by G₀W₀ in our tests."], "structure": {"cell": {"a": 5.67, "b": 8.58, "c": 15.374}, "sites": [["C", "4a", 0.0039, 0.0537, 0.4443], ["C", "4a", 0.0209, 0.193, 0.8483], ["C", "4a", 0.0135, 0.5847, 0.7174], ["C", "4a", 0.0405, 0.4318, 0.9961], ["C", "4a", 0.1078, 0.303, 0.2415], ["C", "4a", 0.1375, 0.913, 0.5639], ["C", "4a", 0.1594, 0.7996, 0.6335], ["C", "4a", 0.2143, 0.1274, 0.46], ["C", "4a", 0.2245, 0.5855, 0.7635], ["H", "4a", 0.0592, 0.7981, 0.2238], ["H", "4a", 0.115, 0.5856, 0.1078], ["H", "4a", 0.1234, 0.0003, 0.7681], ["H", "4a", 0.1979, 0.3608, 0.9969], ["H", "4a", 0.1846, 0.1949, 0.8847], ["H", "4a", 0.2076, 0.7762, 0.9252], ["H", "4a", 0.2383, 0.4987, 0.3142], ["N", "4a", 0.1368, 0.1985, 0.1784], ["S", "4a", 0.1408, 0.9524, 0.0468]], "relaxed_in": "r²SCAN+rVV10", "starting_structure": "a measured one from the Crystallography Open Database"}, "values": {"electron_mass_mₑ": 5.4, "electron_masses_by_direction_mₑ": {"along a": 2.5, "along b": 8.6, "along c": 23}, "electron_density_of_states_mass_mₑ": 9.1, "effective_density_of_conduction_states_at_300_K_per_cm3": 6.9e+20, "conduction_bottom_at": "near k = (0.39, 0, 0)", "distance_to_the_next_conduction_band_eV": 0.0, "hole_mass_mₑ": 20, "hole_masses_by_direction_mₑ": {"along b": 9.3, "along c": 37, "along a": "over 50"}, "hole_density_of_states_mass_mₑ": 17, "effective_density_of_valence_states_at_300_K_per_cm3": 1.8e+21, "valence_top_at": "zone-boundary point k = (0, 0, 0.5)", "distance_to_the_next_valence_band_eV": 0.0}, "ground_state": {"method": "r²SCAN+rVV10", "program": "dft", "energy_above_hull_meV_per_atom": 215, "magnetic_order": "none"}, "notes_on_the_results": {"notes": ["Holes, whose edge lies at the zone-boundary point k = (0, 0, 0.5): 9.29 mₑ along b, 36.8 along c and 62 along a, with a harmonic mean of 19.9. Their density-of-states mass, with all bands and valleys, is 17.1 mₑ. Two bands meet at the edge, to within 5 meV.", "The remaining notes are on the crystal's structure and ground state.", "Its volume ends 6% smaller than in the measured structure from which it began. The calculation leaves out thermal and zero-point expansion."], "on_the_method": {"known_error": "We have no test on crystals of molecules or on bands as narrow as its electrons' and holes', whose masses depend strongly on the functional, and whose real carriers often hop as small polarons."}}, "run_times": {"this_property": ["r²SCAN+rVV10 single point with band energies, 7 runs (72 atoms, 12 k-points): from 21 s (bands at 22 k-points) to 6.4 min (bands at 320 k-points) on 16 vCPUs, summing to 19 min.", "BoltzTraP2, band interpolation and Boltzmann transport (72 atoms, 8 bands, 456 irreducible k-points): 11 s on 4 vCPUs (Intel Xeon).", "Together these used 5.1 vCPU-hours."]}}